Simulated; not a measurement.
{"formula": "Mn2Pd6B", "space_group": "Fm-3m", "property": "plasma frequency and Fermi velocity", "method": {"name": "r²SCAN", "program": "The DFT code and BoltzTraP2 26.3.1", "known_error": "In our tests on 28 metals, its plasma frequencies missed the measured ones by 13% in the median and were mostly too high, most of all in the magnets Fe and FeSn, at 1.7 and 2.6 times the measured."}, "notes": ["BoltzTraP2 interpolated the bands from 145 irreducible k-points. The sums over the Fermi surface are at 300 K, without spin–orbit coupling. The plasma frequency is Drude's, unscreened. All electrons are taken to have one mean free path λ, which isn't calculated. Correlations that make electrons heavier are left out.", "These are the figures of the magnetic order that is given, and can change much with that order.", "The remaining notes are on the crystal's structure and ground state.", "r²SCAN can give a metal moments that are too large, or that the real one lacks, and can choose the wrong order."], "structure": {"cell": {"a": 8.015}, "sites": [["Mn", "8c", 0.25, 0.25, 0.25], ["Pd", "24e", 0.2561, 0, 0], ["B", "4a", 0, 0, 0]], "relaxed_in": "r²SCAN", "starting_structure": "a calculated one from the Alexandria database"}, "values": {"plasma_frequency_eV": 4.59, "rms_fermi_velocity_1e5_m_per_s": 7.98, "resistivity_times_mean_free_path_1e-16_ohm_m2": 19.3, "spin_polarisation_of_current_percent": 60}, "ground_state": {"method": "r²SCAN", "program": "dft", "energy_above_hull_meV_per_atom": 0, "magnetic_order": "ferromagnetic"}, "notes_on_the_results": {"notes": ["The mean plasma frequency is 4.11 eV for the majority spin and 2.04 eV for the minority spin, which add in squares. In these sums the two spins have 0.14 and 0.05 states per eV and atom, with root-mean-square velocities of 8.26 and 7.11 × 10⁵ m/s. With one relaxation time, the current's spin polarisation is 60%, in favour of the majority spin."]}, "run_times": {"this_property": ["r²SCAN single point with band energies (9 atoms, 9×9×9 k-mesh, bands at 29 k-points, spin-polarised): 24 s on 4 vCPUs (AMD EPYC).", "r²SCAN single point with band energies, 4 runs (9 atoms, 9×9×9 k-mesh, spin-polarised): from 13 s (bands at 72 k-points) to 26 s (bands at 320 k-points) on 16 vCPUs (AMD EPYC), summing to 77 s.", "BoltzTraP2, band interpolation and Boltzmann transport, 3 runs (9 atoms): from 15 s (9 bands, 29 irreducible k-points) to 20 s (10 bands, 145 irreducible k-points) on 4 vCPUs (AMD EPYC), summing to 51 s.", "Together these used 26 vCPU-minutes."]}}